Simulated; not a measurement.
{"formula": "NiP2", "space_group": "C2/c", "property": "electric field gradients and quadrupole couplings", "method": {"name": "r²SCAN", "program": "our DFT code", "known_error": "In our tests on 74 crystals, 83 quadrupole couplings of various elements lay typically 10% from the measured ones, and within 25% four times in five, though small ones can be far off."}, "notes": ["The gradients are for atoms at rest. Vzz is the tensor's principal value of largest size. A coupling is the size of eQVzz/h, for the isotope's tabulated quadrupole moment Q (Stone, IAEA, INDC(NDS)-0833, 2021).", "The gradient at Ni is less sure than the known error says. In our repeats of gradients over 0.3 × 10²¹ V/m² that passed our other checks, our DFT code's and VASP's sizes differed by over a quarter at 17 of 48 sites of Ni and 12 of 44 of Ir, against 4% of all others.", "The remaining notes are on the crystal's structure and ground state.", "A real form can lie above another if it is made at high pressure or temperature. DFT can also misrank two forms, as r²SCAN puts rutile above anatase, and hcp Co above bcc."], "caution": "The crystal's structure or ground state is in some doubt; see the notes after the results.", "structure": {"cell": {"a": 6.472, "b": 5.574, "c": 5.596, "beta": 119.16}, "sites": [["Ni", "4c", 0.25, 0.25, 0], ["P", "8f", 0.1953, 0.115, 0.3332]], "relaxed_in": "r²SCAN", "starting_structure": "a measured one from the Crystallography Open Database"}, "values": {"sites": {"Ni": {"Vzz_1e21_V_per_m2": -3.78, "asymmetry": 0.29, "Vzz_axis": "at 85° to its shortest bond (to P)", "isotope": "61Ni", "quadrupole_coupling_size_MHz": 14.8, "highest_NQR_line_MHz": 7.51}, "P": {"Vzz_1e21_V_per_m2": -6.92, "asymmetry": 0.54}}}, "ground_state": {"method": "r²SCAN", "program": "our DFT code", "energy_above_hull_meV_per_atom": 20, "magnetic_order": "none"}, "notes_on_the_results": {"notes": ["By Löwdin's projections, Ni's d orbitals hold 8.87 electrons, and dxy + dx²−y² − (dxz + dyz)/2 − dz² is −0.55, with z along the axis of Vzz. These counts move charge from anions to cations, so they compare only between sites with like neighbours, and to about 0.03 electron. A positive imbalance makes Vzz more positive, but uneven p orbitals, which aren't counted, often outweigh it.", "The remaining notes are on the crystal's structure and ground state.", "The crystal lies 20 meV per atom above another structure of this formula, one built by analogy with a form of CoP₂, in space group Pnnm.", "In r²SCAN, a gap as narrow as this crystal's is often half the real one, or less."]}, "run_times": {"this_property": ["Our DFT code, r²SCAN single point with electric field gradients (6 atoms, 441 k-points): 10 s on 4 vCPUs (AMD EPYC).", "Our DFT code, r²SCAN single point (6 atoms, 441 k-points): 12 s on 4 vCPUs (AMD EPYC).", "Together these used 88 vCPU-seconds."]}}